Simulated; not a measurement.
{"series": "The ions of MoO2(OH)ₙ, in the gas", "what_changes": "the number of OH ligands, n", "about": "These values are gathered from the members' own records, and the series may have further members that aren't given here. A pair of members is compared in the methods that have both. The methods disagree on it if two put it in opposite orders, each by more than any stated margin, and it's otherwise too close to tell if one is within that margin. Signs are counted likewise. A percentage is null where the mean size is within the margin. Agreement between methods doesn't show that they're right.", "quantities": [{"quantity": "the vertical ionisation energy, in eV", "methods_and_checks": ["Single points in PySCF, in a triple-zeta basis with diffuse functions (quadruple zeta for CCSD(T)), on ωB97X-D3(BJ) structures, with a shared spin–orbit shift and, unless the value is vertical, zero-point energy. A member may never have been made. The check that follows covers only the members that are marked as within it. On 24 measured vertical ionisation energies of transition metals' compounds (d⁰ and d¹⁰ halides and oxides, metallocenes and two carbonyls), ωB97M-V is off by a mean of 0.22 eV (2.3%), which passes the limit of 5% that was set beforehand, as do its trends."], "members": [{"member": "MoO2", "note": "In the reference determinant of B2GP-PLYP-D3(BJ), MoO2⁺ at the neutral's structure is a mixture of spins (⟨S²⟩ is 1.34, against 0.75 for a pure doublet), which makes B2GP-PLYP-D3(BJ) less sure.", "ωB97M-V": 8.78, "PBE0-D3(BJ)": 8.85, "r²SCAN-D4": 8.77, "B2GP-PLYP-D3(BJ)": 9.39, "CCSD(T)": 8.55}, {"member": "MoO2(OH)", "ωB97M-V": 9.35, "PBE0-D3(BJ)": 9.33, "r²SCAN-D4": 9.15, "B2GP-PLYP-D3(BJ)": 8.91, "CCSD(T)": 9.13}, {"member": "MoO2(OH)2", "note": "In the reference determinant of B2GP-PLYP-D3(BJ), MoO2(OH)2⁺ at the neutral's structure is a mixture of spins (⟨S²⟩ is 0.95, against 0.75 for a pure doublet), which makes B2GP-PLYP-D3(BJ) less sure.", "ωB97M-V": 11.47, "PBE0-D3(BJ)": 11.27, "r²SCAN-D4": 11.14, "B2GP-PLYP-D3(BJ)": 11.91, "CCSD(T)": 11.57}], "agreement": {"margin": 0.05, "all methods": {"on_each_member's_sign": {"agree": 3, "disagree": 0}, "on_each_pair's_order": {"agree": 2, "disagree": 1}}, "PBE0-D3(BJ) against ωB97M-V": {"on_each_member's_sign": {"agree": 3, "disagree": 0}, "on_each_pair's_order": {"agree": 3, "disagree": 0}, "mean_difference": -0.05, "mean_absolute_difference_as_percent_of_the_mean_size": 1.0, "mean_absolute_difference_in_changes_between_members_as_percent_of_their_mean_size": 10.0}, "r²SCAN-D4 against ωB97M-V": {"on_each_member's_sign": {"agree": 3, "disagree": 0}, "on_each_pair's_order": {"agree": 3, "disagree": 0}, "mean_difference": -0.18, "mean_absolute_difference_as_percent_of_the_mean_size": 1.8, "mean_absolute_difference_in_changes_between_members_as_percent_of_their_mean_size": 11.9}, "B2GP-PLYP-D3(BJ) against ωB97M-V": {"on_each_member's_sign": {"agree": 3, "disagree": 0}, "on_each_pair's_order": {"agree": 2, "disagree": 1}, "mean_difference": 0.203, "mean_absolute_difference_as_percent_of_the_mean_size": 5.0, "mean_absolute_difference_in_changes_between_members_as_percent_of_their_mean_size": 39.0}, "CCSD(T) against ωB97M-V": {"on_each_member's_sign": {"agree": 3, "disagree": 0}, "on_each_pair's_order": {"agree": 3, "disagree": 0}, "mean_difference": -0.117, "mean_absolute_difference_as_percent_of_the_mean_size": 1.9, "mean_absolute_difference_in_changes_between_members_as_percent_of_their_mean_size": 12.3}}}, {"quantity": "the adiabatic ionisation energy, in eV", "methods_and_checks": ["Single points in PySCF, in a triple-zeta basis with diffuse functions (quadruple zeta for CCSD(T)), on ωB97X-D3(BJ) structures, with a shared spin–orbit shift and, unless the value is vertical, zero-point energy. A member may never have been made. Each ion has the lowest form that any start reached. Other isomers weren't searched for, and may lie lower. The check that follows covers only the members that are marked as within it. On 23 measured adiabatic ionisation energies of transition metals' compounds (small oxides, carbonyls, Cp compounds and three monofluorides), ωB97M-V is off by a mean of 0.22 eV (2.9%), which passes the limit of 5% that was set beforehand, as do its trends."], "members": [{"member": "MoO2", "note": "It's within the check. In the reference determinant of B2GP-PLYP-D3(BJ), MoO2⁺ is a mixture of spins (⟨S²⟩ is 0.91, against 0.75 for a pure doublet), which makes B2GP-PLYP-D3(BJ) less sure.", "ωB97M-V": 8.63, "PBE0-D3(BJ)": 8.69, "r²SCAN-D4": 8.65, "B2GP-PLYP-D3(BJ)": 8.6, "CCSD(T)": 8.46}, {"member": "MoO2(OH)", "ωB97M-V": 9.05, "PBE0-D3(BJ)": 8.98, "r²SCAN-D4": 8.87, "B2GP-PLYP-D3(BJ)": 8.7, "CCSD(T)": 8.92}, {"member": "MoO2(OH)2", "ωB97M-V": 10.83, "PBE0-D3(BJ)": 10.72, "r²SCAN-D4": 10.66, "B2GP-PLYP-D3(BJ)": 11.07, "CCSD(T)": 11.01}], "agreement": {"margin": 0.05, "all methods": {"on_each_member's_sign": {"agree": 3, "disagree": 0}, "on_each_pair's_order": {"agree": 3, "disagree": 0}}, "PBE0-D3(BJ) against ωB97M-V": {"on_each_member's_sign": {"agree": 3, "disagree": 0}, "on_each_pair's_order": {"agree": 3, "disagree": 0}, "mean_difference": -0.04, "mean_absolute_difference_as_percent_of_the_mean_size": 0.8, "mean_absolute_difference_in_changes_between_members_as_percent_of_their_mean_size": 7.7}, "r²SCAN-D4 against ωB97M-V": {"on_each_member's_sign": {"agree": 3, "disagree": 0}, "on_each_pair's_order": {"agree": 3, "disagree": 0}, "mean_difference": -0.11, "mean_absolute_difference_as_percent_of_the_mean_size": 1.3, "mean_absolute_difference_in_changes_between_members_as_percent_of_their_mean_size": 9.1}, "B2GP-PLYP-D3(BJ) against ωB97M-V": {"on_each_member's_sign": {"agree": 3, "disagree": 0}, "on_each_pair's_order": {"agree": 3, "disagree": 0}, "mean_difference": -0.0467, "mean_absolute_difference_as_percent_of_the_mean_size": 2.2, "mean_absolute_difference_in_changes_between_members_as_percent_of_their_mean_size": 26.8}, "CCSD(T) against ωB97M-V": {"on_each_member's_sign": {"agree": 3, "disagree": 0}, "on_each_pair's_order": {"agree": 3, "disagree": 0}, "mean_difference": -0.04, "mean_absolute_difference_as_percent_of_the_mean_size": 1.7, "mean_absolute_difference_in_changes_between_members_as_percent_of_their_mean_size": 15.9}}}, {"quantity": "the adiabatic electron affinity, in eV", "methods_and_checks": ["Single points in PySCF, in a triple-zeta basis with diffuse functions (quadruple zeta for CCSD(T)), on ωB97X-D3(BJ) structures, with a shared spin–orbit shift and, unless the value is vertical, zero-point energy. A member may never have been made. Each ion has the lowest form that any start reached. Other isomers weren't searched for, and may lie lower. The check that follows covers only the members that are marked as within it. On 36 measured adiabatic electron affinities of transition metals' compounds (mostly oxides and carbonyls, with only two halides), ωB97M-V is off by a mean of 0.20 eV (9.8%), which passes the limit of 12% that was set beforehand, as do its trends."], "members": [{"member": "MoO2", "note": "It's within the check.", "ωB97M-V": 2.09, "PBE0-D3(BJ)": 2.06, "r²SCAN-D4": 1.97, "B2GP-PLYP-D3(BJ)": 1.87, "CCSD(T)": 2.07}, {"member": "MoO2(OH)", "ωB97M-V": 1.98, "PBE0-D3(BJ)": 1.76, "r²SCAN-D4": 1.66, "B2GP-PLYP-D3(BJ)": 1.8, "CCSD(T)": 1.96}, {"member": "MoO2(OH)2", "ωB97M-V": 1.59, "PBE0-D3(BJ)": 1.44, "r²SCAN-D4": 1.29, "B2GP-PLYP-D3(BJ)": 1.26, "CCSD(T)": 1.45}], "agreement": {"margin": 0.05, "all methods": {"on_each_member's_sign": {"agree": 3, "disagree": 0}, "on_each_pair's_order": {"agree": 3, "disagree": 0}}, "PBE0-D3(BJ) against ωB97M-V": {"on_each_member's_sign": {"agree": 3, "disagree": 0}, "on_each_pair's_order": {"agree": 3, "disagree": 0}, "mean_difference": -0.133, "mean_absolute_difference_as_percent_of_the_mean_size": 7.1, "mean_absolute_difference_in_changes_between_members_as_percent_of_their_mean_size": 38.0}, "r²SCAN-D4 against ωB97M-V": {"on_each_member's_sign": {"agree": 3, "disagree": 0}, "on_each_pair's_order": {"agree": 3, "disagree": 0}, "mean_difference": -0.247, "mean_absolute_difference_as_percent_of_the_mean_size": 13.1, "mean_absolute_difference_in_changes_between_members_as_percent_of_their_mean_size": 40.0}, "B2GP-PLYP-D3(BJ) against ωB97M-V": {"on_each_member's_sign": {"agree": 3, "disagree": 0}, "on_each_pair's_order": {"agree": 3, "disagree": 0}, "mean_difference": -0.243, "mean_absolute_difference_as_percent_of_the_mean_size": 12.9, "mean_absolute_difference_in_changes_between_members_as_percent_of_their_mean_size": 30.0}, "CCSD(T) against ωB97M-V": {"on_each_member's_sign": {"agree": 3, "disagree": 0}, "on_each_pair's_order": {"agree": 3, "disagree": 0}, "mean_difference": -0.06, "mean_absolute_difference_as_percent_of_the_mean_size": 3.2, "mean_absolute_difference_in_changes_between_members_as_percent_of_their_mean_size": 24.0}}}, {"quantity": "the peak of the total cross section for ionisation by electrons, in Å²", "methods_and_checks": ["The binary-encounter-Bethe (BEB) model, on PySCF's Hartree–Fock orbitals with its threshold moved to DFT's ionisation energy, or on G₀W₀'s levels from ωB97X-D3(BJ). Both have core potentials beyond Ne. On 1 measured peak cross section of a transition metal's compound, BEB on Hartree–Fock's levels is off by 0.30 Å² (2.0%), but that is too few to judge."], "members": [{"member": "MoO2", "BEB on Hartree–Fock's levels": 7.2, "BEB on G₀W₀'s levels": 8.56}, {"member": "MoO2(OH)", "BEB on Hartree–Fock's levels": 8.09, "BEB on G₀W₀'s levels": 9.71}, {"member": "MoO2(OH)2", "BEB on Hartree–Fock's levels": 9.39, "BEB on G₀W₀'s levels": 11.3}], "agreement": {"BEB on G₀W₀'s levels against BEB on Hartree–Fock's levels": {"on_each_member's_sign": {"agree": 3, "disagree": 0}, "on_each_pair's_order": {"agree": 3, "disagree": 0}, "mean_difference": 1.63, "mean_absolute_difference_as_percent_of_the_mean_size": 19.8, "mean_absolute_difference_in_changes_between_members_as_percent_of_their_mean_size": 25.1}}}, {"quantity": "the mean static electronic polarisability, in Å³", "methods_and_checks": ["ωB97M-V without its VV10 term, in PySCF, with all electrons in x2c-TZVPPall and diffuse functions. The polarisability is the electronic part alone, from the dipole in small static fields. The check that follows covers only the members that are marked as within it. On 16 measured polarisabilities (of hydrides, halides, three metallocenes and OsO4), ωB97M-V is off by a mean of 0.31 Å³ (3.6%), which passes the limit of 6% that was set beforehand, as do its trends."], "members": [{"member": "MoO2", "ωB97M-V": 7.73}, {"member": "MoO2(OH)", "ωB97M-V": 7.2}, {"member": "MoO2(OH)2", "ωB97M-V": 7.74}]}]}